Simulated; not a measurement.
{"material": "Immm V₃B₄(110) on Fm-3m Ag(100)", "family": "joints between two conductors", "design": {"substrate": "Ag", "film": "V3B4", "fit": 1}, "method": "One abrupt interface between two stoichiometric slabs in vacuum, at 0 K, with the film strained to the substrate. Indices are on the axes of each space group's standard setting. Each crystal was relaxed beforehand in r²SCAN+rVV10 in VASP. The learned potential PET-MAD ranked its faces and endings, and with D3 chose the arrangement, and but for magnetic metals and some other magnets set the film's thinning and inner displacements and each slab's far face, which DFT holds as they are. r²SCAN+rVV10 in our DFT code (PAW, 480 eV, dipole correction) relaxed up to 6 Å on each side of the interface, and the same atoms of each slab alone, for up to three pairs of endings. The values are those of the pair with the highest work of separation less the cost of its two cuts, which is the potential's less what the bare slabs gain in DFT.", "check_against_measurements": {"summary": "The works were compared with published values for 30 pairs. The 6 pairs of solid elements, whose values rest on estimated surface energies, were 0.27 J/m² off (root mean square), but the 24 of a metal on a carbide, nitride or boride, mostly measured as liquid drops and then raised by 28% (the median by which the solid metals' calculated surface energies exceed their liquids' measured surface tensions), were 1.3 J/m² too high on average, and their differences hardly beat predicting none (1.15 against 1.26 J/m²). The work functions of 41 faces, nearly all of elements, were 0.31 eV off, and 0.11 eV too low on average. Works between other compounds, and the distance, are unchecked. About a fifth of the library was added after this comparison: most of its magnets, ordered alloys and semimetals, every crystal of over 24 atoms, and those with Pr, Nd or a noble gas.", "properties": {"work of separation": {"bar": "missed, with an error in a change of 1.18 J/m², against a bar of 0.45 and 1.44 for predicting no change", "least_change_taken_as_resolved": "1.45 J/m²"}, "contact potential": {"bar": "missed, with an error in a change of 0.41 eV, against a bar of 0.30 and 0.82 for predicting no change", "least_change_taken_as_resolved": "0.45 eV"}}}, "warnings": ["Nothing tests how far the two crystals would react in time, or whether this interface could be grown. Other faces, endings or oxygen contents can give very different values."], "substrate": {"formula": "Ag", "space_group": "Fm-3m", "lattice_lengths_A": [4.083, 4.083, 4.083], "face": "(100)", "cells_in_the_ending": 1, "outer_planes_before_relaxing": "Ag, Ag at 2.0 Å", "bare_work_function_eV": 4.3}, "film": {"formula": "V3B4", "space_group": "Immm", "lattice_lengths_A": [2.967, 3.022, 13.148], "face": "(110)", "cells_in_the_ending": 1, "outer_planes_before_relaxing": "V₂B₂, VB₂ at 1.1 Å, V₂B₂ at 2.1 Å", "on_the_relaxed_bare_face": "each element's outermost atom lies at a depth of 0.0 Å for B and 0.1 Å for V", "note": "The lattice lengths are the unstrained crystal's, and the bare levels the strained film's.", "bare_work_function_eV": 4.81}, "fit": "3 cells of V₃B₄(110) on 10 of Ag(100), with [3-31] along [01-2], in 83.3 Å² and 165 atoms; the film is strained by +1.6% and −1.8% in the plane and +0.3% along its normal", "values": {"work_of_separation_J_per_m2": 2.35, "shortest_distance_across_A": 2.2, "contact_potential_eV": 0.51}, "standard_errors": {}, "definitions": {"work_of_separation_J_per_m2": "The energy to part the interface into two relaxed slabs, with the film still strained.", "shortest_distance_across_A": "The shortest distance between an atom of the substrate and one of the film.", "contact_potential_eV": "The film's work function less the substrate's, on the bare faces that join."}, "search": ["the learned potential PET-MAD, with D3's dispersion, relaxed 32 placings of 2 pairs of endings, and has a work of separation of 2.62 J/m² for this one", "V₃B₄ ends, before relaxing and in one cell of its face, in V₂B₂, VB₂ at 1.1 Å, V₂B₂ at 2.1 Å"], "other_endings": ["in the same DFT with V₃B₄ ending in VB₂, V₂B₂ at 1.1 Å, VB₂ at 2.1 Å, which ranks 0.35 J/m² behind: contact potential +0.30 eV and work of separation 2.00 J/m², with a bare work function of 4.60 eV for V₃B₄ and B–Ag nearest across (its joined cell's furthest atom, of Ag, moved 0.72 Å)"], "bonding": "shortest distance across 2.20 Å (B–Ag, the film's atom first); contacts within 1.17 times their covalent radii and 0.7 Å of both atoms' shortest: B–Ag 9.6 per nm² at 2.20–2.60 Å, V–Ag 15.6 per nm² at 2.58–3.23 Å", "structure": {"cell_A": [[2.887, 8.661, 0.0], [-8.661, 2.887, 0.0], [0.0, 0.0, 35.84]], "symbols": "Ag Ag Ag Ag Ag Ag Ag Ag Ag Ag Ag Ag Ag Ag Ag Ag Ag Ag Ag Ag Ag Ag Ag Ag Ag Ag Ag Ag Ag Ag Ag Ag Ag Ag Ag Ag Ag Ag Ag Ag Ag Ag Ag Ag Ag Ag Ag Ag Ag Ag Ag Ag Ag Ag Ag Ag Ag Ag Ag Ag V B B V V B B V B B V V B B V B B V V B B V B B V V B B V B B V V B B V B B V V B B V B B V V B B V B B V V B B V B B V V B B V B B V V B B V B B V V B B V B B V V B B V B B V V B B V B B V V B B V B B V V B B", "substrate_atoms": 60, "positions_from_the_learned_potential_A": [[-4.33, 4.33, 7.05], [-5.78, 2.89, 9.05], [-4.33, 4.33, 11.1], [-5.75, 2.88, 13.13], [-4.21, 4.43, 15.06], [-5.37, 3.14, 17.13], [-4.33, 7.22, 7.05], [-5.78, 5.77, 9.05], [-4.33, 7.22, 11.1], [-5.76, 5.82, 13.14], [-4.3, 7.36, 15.17], [-5.78, 5.89, 16.87], [-4.33, 10.11, 7.05], [-5.78, 8.66, 9.05], [-4.33, 10.11, 11.1], [-5.79, 8.69, 13.16], [-4.41, 10.19, 15.28], [-5.89, 8.58, 17.41], [-1.45, 4.33, 7.05], [-2.89, 2.89, 9.05], [-1.44, 4.33, 11.1], [-2.88, 2.85, 13.1], [-1.49, 4.18, 15.14], [-2.53, 2.97, 17.55], [-1.45, 7.22, 7.05], [-2.89, 5.77, 9.05], [-1.44, 7.22, 11.1], [-2.86, 5.82, 13.11], [-1.51, 7.19, 15.25], [-3.12, 5.88, 17.56], [-4.33, 1.45, 7.05], [-2.89, 8.66, 9.05], [-4.33, 1.45, 11.1], [-2.88, 8.7, 13.16], [-4.27, 1.49, 15.19], [-2.96, 8.89, 17.21], [-7.22, 4.33, 7.05], [2.89, 8.66, 9.05], [-7.22, 4.33, 11.1], [2.87, 8.63, 13.13], [-7.17, 4.26, 15.06], [-5.83, 11.29, 17.61], [1.44, 4.33, 7.05], [-0.0, 2.89, 9.05], [-7.22, 7.22, 11.1], [-0.0, 2.85, 13.12], [1.33, 4.35, 15.12], [0.14, 2.47, 17.16], [1.44, 7.22, 7.05], [-0.0, 5.77, 9.05], [1.44, 7.22, 11.1], [-0.02, 5.78, 13.16], [1.42, 7.16, 15.3], [-0.31, 5.51, 17.15], [-1.45, 1.45, 7.05], [-0.0, 8.66, 9.05], [-1.44, 1.45, 11.1], [-0.01, 8.62, 13.18], [-1.43, 1.34, 15.2], [-0.03, 8.63, 17.2], [-1.63, 2.02, 28.66], [-3.29, 3.51, 28.79], [-3.74, 8.09, 28.79], [-6.68, 3.04, 27.72], [-4.23, 1.86, 27.72], [0.16, 8.86, 27.9], [-3.36, 9.5, 27.9], [2.27, 8.66, 26.66], [-2.34, 1.52, 26.7], [-4.65, 9.98, 26.7], [-2.76, 9.7, 25.66], [-0.36, 8.5, 25.66], [-3.63, 2.06, 25.65], [-7.2, 2.68, 25.65], [-1.55, 1.86, 24.58], [-3.27, 3.4, 24.59], [-3.68, 8.01, 24.59], [-6.59, 2.91, 23.54], [-4.18, 1.71, 23.53], [0.24, 8.74, 23.54], [-3.32, 9.36, 23.54], [2.33, 8.54, 22.48], [-2.28, 1.42, 22.46], [-4.61, 9.87, 22.48], [-2.7, 9.59, 21.44], [-0.32, 8.39, 21.44], [-3.57, 1.96, 21.41], [-7.17, 2.57, 21.44], [-1.49, 1.76, 20.38], [-3.21, 3.29, 20.24], [-3.62, 7.88, 20.3], [-6.54, 2.78, 19.42], [-4.17, 1.56, 19.35], [0.26, 8.66, 19.39], [-3.28, 9.28, 19.38], [-5.48, 9.72, 28.66], [1.52, 8.32, 28.79], [-1.82, 4.24, 28.79], [-1.87, 7.85, 27.72], [0.58, 6.67, 27.72], [-6.58, 7.9, 27.9], [-1.44, 5.66, 27.9], [-4.47, 7.7, 26.66], [-6.19, 9.21, 26.7], [-2.73, 6.13, 26.7], [-0.84, 5.85, 25.66], [-7.1, 7.54, 25.66], [1.18, 6.87, 25.65], [-2.39, 7.49, 25.65], [-5.4, 9.55, 24.58], [1.54, 8.21, 24.59], [-1.75, 4.16, 24.59], [-1.78, 7.72, 23.54], [0.63, 6.52, 23.54], [-6.49, 7.77, 23.54], [-1.39, 5.51, 23.54], [-4.4, 7.57, 22.48], [-6.13, 9.12, 22.48], [-2.69, 6.02, 22.47], [-0.78, 5.75, 21.42], [-7.05, 7.43, 21.44], [1.24, 6.78, 21.43], [-2.35, 7.37, 21.42], [-5.34, 9.44, 20.39], [1.6, 8.13, 20.32], [-1.7, 4.06, 20.27], [-1.7, 7.6, 19.36], [0.72, 6.44, 19.38], [-6.46, 7.66, 19.36], [-1.33, 5.45, 19.29], [-3.56, 5.87, 28.66], [-5.22, 7.35, 28.79], [0.1, 0.39, 28.79], [0.06, 4.0, 27.72], [-6.15, 5.71, 27.72], [-4.65, 4.05, 27.9], [0.49, 1.81, 27.9], [-2.54, 3.85, 26.66], [-4.26, 5.37, 26.7], [-0.8, 2.28, 26.7], [-7.58, 4.89, 25.66], [-5.17, 3.69, 25.66], [-5.55, 5.91, 25.65], [-0.46, 3.64, 25.65], [-3.47, 5.71, 24.58], [-5.2, 7.25, 24.59], [-8.49, 3.2, 24.59], [0.15, 3.87, 23.54], [-6.11, 5.55, 23.54], [-4.57, 3.92, 23.54], [0.53, 1.66, 23.54], [-2.48, 3.72, 22.47], [-4.2, 5.26, 22.47], [-0.76, 2.18, 22.47], [-7.52, 4.79, 21.42], [-5.12, 3.57, 21.41], [-5.49, 5.8, 21.43], [-0.43, 3.54, 21.42], [-3.42, 5.58, 20.41], [-5.13, 7.13, 20.31], [-8.45, 3.1, 20.29], [0.24, 3.81, 19.39], [-6.06, 5.43, 19.37], [-4.54, 3.82, 19.27], [-8.05, 4.48, 19.3]], "relaxed_positions_A": [[-4.33, 4.33, 7.05], [-5.78, 2.89, 9.05], [-4.33, 4.33, 11.1], [-5.75, 2.88, 13.16], [-4.19, 4.45, 15.12], [-5.32, 3.17, 17.2], [-4.33, 7.22, 7.05], [-5.78, 5.77, 9.05], [-4.33, 7.22, 11.1], [-5.76, 5.82, 13.17], [-4.28, 7.37, 15.22], [-5.76, 5.91, 16.93], [-4.33, 10.11, 7.05], [-5.78, 8.66, 9.05], [-4.33, 10.11, 11.1], [-5.78, 8.69, 13.19], [-4.39, 10.19, 15.31], [-5.91, 8.63, 17.46], [-1.45, 4.33, 7.05], [-2.89, 2.89, 9.05], [-1.44, 4.33, 11.1], [-2.88, 2.86, 13.13], [-1.48, 4.17, 15.2], [-2.5, 2.87, 17.58], [-1.45, 7.22, 7.05], [-2.89, 5.77, 9.05], [-1.44, 7.22, 11.1], [-2.85, 5.82, 13.14], [-1.51, 7.19, 15.3], [-3.11, 5.85, 17.62], [-4.33, 1.45, 7.05], [-2.89, 8.66, 9.05], [-4.33, 1.45, 11.1], [-2.88, 8.7, 13.18], [-4.27, 1.5, 15.25], [-2.96, 8.9, 17.26], [-7.22, 4.33, 7.05], [2.89, 8.66, 9.05], [-7.22, 4.33, 11.1], [2.87, 8.64, 13.16], [-7.13, 4.26, 15.13], [-5.78, 11.35, 17.58], [1.44, 4.33, 7.05], [-0.0, 2.89, 9.05], [-7.22, 7.22, 11.1], [0.01, 2.85, 13.16], [1.35, 4.37, 15.18], [0.18, 2.53, 17.18], [1.44, 7.22, 7.05], [-0.0, 5.77, 9.05], [1.44, 7.22, 11.1], [-0.02, 5.78, 13.18], [1.41, 7.17, 15.34], [-0.3, 5.52, 17.21], [-1.45, 1.45, 7.05], [-0.0, 8.66, 9.05], [-1.44, 1.45, 11.1], [-0.01, 8.63, 13.2], [-1.42, 1.34, 15.25], [-0.02, 8.61, 17.27], [-1.65, 2.02, 28.74], [-3.31, 3.5, 28.87], [-3.76, 8.09, 28.87], [-6.69, 3.04, 27.8], [-4.24, 1.86, 27.8], [0.14, 8.85, 27.98], [-3.38, 9.5, 27.98], [2.25, 8.65, 26.74], [-2.35, 1.51, 26.78], [-4.67, 9.98, 26.78], [-2.78, 9.7, 25.74], [-0.37, 8.49, 25.74], [-3.64, 2.05, 25.73], [-7.21, 2.67, 25.73], [-1.56, 1.85, 24.66], [-3.29, 3.4, 24.66], [-3.69, 8.01, 24.67], [-6.6, 2.9, 23.62], [-4.19, 1.7, 23.61], [0.23, 8.73, 23.61], [-3.33, 9.35, 23.62], [2.31, 8.54, 22.54], [-2.3, 1.42, 22.53], [-4.62, 9.87, 22.55], [-2.72, 9.58, 21.51], [-0.33, 8.38, 21.51], [-3.59, 1.96, 21.48], [-7.18, 2.57, 21.51], [-1.51, 1.75, 20.45], [-3.22, 3.27, 20.29], [-3.64, 7.86, 20.34], [-6.54, 2.76, 19.48], [-4.19, 1.55, 19.41], [0.24, 8.65, 19.45], [-3.29, 9.27, 19.43], [-5.49, 9.72, 28.74], [1.51, 8.31, 28.87], [-1.83, 4.24, 28.87], [-1.88, 7.85, 27.8], [0.57, 6.67, 27.8], [-6.59, 7.89, 27.98], [-1.45, 5.65, 27.98], [-4.48, 7.69, 26.74], [-6.2, 9.21, 26.78], [-2.74, 6.13, 26.78], [-0.85, 5.85, 25.74], [-7.11, 7.53, 25.74], [1.17, 6.86, 25.73], [-2.4, 7.48, 25.73], [-5.41, 9.55, 24.66], [1.53, 8.21, 24.66], [-1.77, 4.16, 24.67], [-1.79, 7.71, 23.62], [0.62, 6.51, 23.62], [-6.5, 7.77, 23.62], [-1.41, 5.5, 23.61], [-4.42, 7.56, 22.54], [-6.14, 9.11, 22.55], [-2.7, 6.02, 22.54], [-0.79, 5.74, 21.5], [-7.06, 7.42, 21.51], [1.23, 6.77, 21.51], [-2.36, 7.37, 21.49], [-5.36, 9.43, 20.46], [1.59, 8.11, 20.37], [-1.71, 4.05, 20.32], [-1.71, 7.59, 19.43], [0.7, 6.42, 19.47], [-6.48, 7.66, 19.41], [-1.35, 5.44, 19.35], [-3.57, 5.87, 28.74], [-5.23, 7.35, 28.87], [0.09, 0.39, 28.87], [0.04, 4.0, 27.8], [-6.17, 5.71, 27.8], [-4.67, 4.04, 27.98], [0.47, 1.8, 27.98], [-2.56, 3.84, 26.74], [-4.28, 5.36, 26.78], [-0.82, 2.28, 26.78], [-7.59, 4.89, 25.74], [-5.19, 3.68, 25.74], [-5.57, 5.9, 25.73], [-0.48, 3.64, 25.73], [-3.49, 5.7, 24.66], [-5.21, 7.25, 24.66], [-8.5, 3.19, 24.67], [0.13, 3.86, 23.61], [-6.12, 5.55, 23.62], [-4.58, 3.91, 23.61], [0.52, 1.66, 23.61], [-2.5, 3.71, 22.53], [-4.22, 5.26, 22.54], [-0.78, 2.18, 22.54], [-7.53, 4.78, 21.5], [-5.13, 3.56, 21.49], [-5.51, 5.8, 21.5], [-0.44, 3.54, 21.49], [-3.43, 5.58, 20.47], [-5.14, 7.11, 20.35], [-8.46, 3.09, 20.32], [0.23, 3.8, 19.44], [-6.08, 5.41, 19.44], [-4.56, 3.82, 19.34], [-8.07, 4.48, 19.36]], "largest_force_eV_per_A": 0.025}, "run_times": ["structure search with the learned potential PET-MAD and D3 (165 atoms): 240 s on 16 vCPUs (AMD EPYC).", "r²SCAN+rVV10 relaxation of a slab in our DFT code, 5 runs (60 to 165 atoms): 72 to 685 s each on 16 vCPUs (AMD EPYC, Intel Xeon).", "r²SCAN+rVV10 single point of a slab in our DFT code, 5 runs (60 to 165 atoms): 60 to 553 s each on 16 vCPUs (AMD EPYC, Intel Xeon)."]}